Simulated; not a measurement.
{"material": "amorphous SiO₂/largely crystalline HfO₂ with an oxide layer of 75% Lu and 25% Nb", "family": "dipole layers between amorphous silica and largely crystalline hafnia", "design": {"dopant": "Lu", "codopant": "Nb", "share": 25}, "added_cations_1e14_per_cm2": {"Lu": 5.44, "Nb": 1.81}, "method": "Learned potentials made this structure. NEP89 quenched the two films, and PET-MAD relaxed them, and then, with every mass set to 25 u, melted the middle of the stack at 5000 K, held it at 3200 K for 4.5 ps, cooled it to 1400 K in 9 ps and then to 100 K, and relaxed it. r²SCAN at 500 eV (PAW, Γ point, dipole correction) then relaxed it for up to 12 steps, towards 0.12 eV/Å. Atoms tagged 0 stayed where the potentials put them, and those tagged 2 moved as one body. The undoped stacks' and crystalline oxides' values were calculated beforehand in the DFT code, with the same PAW files. A threshold shift is the vacuum step of a blank, which is the same stack with a layer of HfO₂, less this stack's.", "check_against_measurements": "This method missed its check: for six elements, differences between mean shifts were 0.32 V off, where 0.25 was allowed and predicting no change gives 0.44. That supports a large change's direction, and not its size. The other quantities are unchecked. No measured shift was compared for Lu. No measured shift was compared for Nb.", "limits": "There is no silicon channel, gate metal or fixed charge, and the layer was put at the interface by hand. The potentials have no explicit long-range electrostatics. PET-MAD's energies favour large dipoles more than r²SCAN's do, so it probably exaggerates differences between layers. The slab's free faces can set its gap. The melt's height is fixed by an assumed volume for each oxide, which the added thickness mostly repeats.", "note": "This is one small glass. Its step scatters from glass to glass by 0.6 to 1.2 V, depending on the layer, so only the mean of many is a prediction. A state's shares are as the DFT code divides it among the atoms, and another division would give other shares.", "zero_of_the_shifts": "The blank only adds HfO₂ to HfO₂, which should shift nothing, yet its vacuum step lies 0.26 ± 0.05 V from that of the stack with no layer, for an unknown cause. So the zero of these shifts is unsure by about that much, and those from the blank were mostly more negative than the measured ones. This layer's mean shift is negative from the blank and positive from the stack with no layer, so the calculation doesn't show which way it moves a threshold.", "threshold_shift_of_all_cells_V": {"mean": -0.088, "standard_error": 0.078, "cells": 126, "mean_from_the_stack_with_no_layer": 0.186}, "r2SCAN": {"vacuum_step_hafnia_less_silica_eV": -0.844, "slab_gap_eV": 3.546, "highest_filled_state_shares": {"Si": 0.0, "O": 0.94, "Hf": 0.05, "Lu": 0.0, "Nb": 0.0}, "lowest_empty_state_shares": {"Si": 0.0, "O": 0.34, "Hf": 0.05, "Lu": 0.02, "Nb": 0.59}, "threshold_shift_V": -0.989, "largest_force_left_eV_per_angstrom": 0.087, "dopants": {"Lu": {"effective_coordination_number": 5.78, "oxygen_bond_angstrom": 2.257, "share_of_its_oxygens_on_Si": 0.46, "share_of_its_oxygens_on_Hf": 0.46}, "Nb": {"effective_coordination_number": 4.3, "oxygen_bond_angstrom": 1.888, "share_of_its_oxygens_on_Si": 0.0, "share_of_its_oxygens_on_Hf": 0.38}}, "Si_O_Si_bridges": 41, "oxygens_on_one_Si": 14, "O_O_bonds": 0}, "structure_from_the_learned_potentials": {"cell_angstrom": [10.5, 10.5, 29.0], "elements": "Si O O O O Si O Si O O O O O O O O Si O O O O Si Si O Si Si Si Si O O O O O O O O O Si O O O Si Si O O O Si O Si Si Si Si O O Si O O O O O O O Si Si O O Si Si O Si O O Hf O O O Hf O O Hf O Hf Hf Hf O O O Hf Hf Hf O O O O O O O O O O O Hf O Hf Hf O O O Hf Hf O Hf O Hf O O O O O Hf Hf O O O O O Hf O O O O Hf Hf O Hf O O O O O O O Hf Hf O O O O Lu O O Lu Lu O O Lu O O Nb O Lu O O Lu Nb O", "tags": "1111100110011010000000000111011101111111110010011001101101101011000000012121111111212112121212121221222211211111112122222122211122122111222212221111111111111111111111", "positions_angstrom": [[1.67, 9.414, 11.201], [5.535, 3.813, 10.803], [0.205, 9.449, 11.904], [2.118, 7.817, 11.089], [4.197, 0.223, 10.186], [8.188, 0.898, 6.661], [1.486, 5.811, 5.012], [3.786, 0.934, 11.564], [9.562, 3.672, 13.379], [5.612, 6.841, 7.008], [10.018, 4.666, 8.271], [8.153, 3.24, 10.066], [5.077, 4.288, 16.401], [2.063, 1.444, 7.632], [8.736, 9.282, 10.238], [3.98, 1.221, 5.683], [5.26, 0.381, 6.254], [0.76, 6.857, 7.327], [5.217, 0.581, 7.854], [10.128, 4.132, 5.765], [8.543, 2.496, 6.987], [6.962, 6.324, 7.807], [1.515, 7.2, 5.921], [6.756, 0.891, 5.849], [4.861, 9.972, 8.962], [1.966, 6.167, 11.11], [9.563, 2.44, 10.393], [8.047, 10.037, 16.338], [9.312, 0.175, 5.686], [3.338, 2.474, 11.228], [7.532, 5.305, 11.636], [3.307, 5.255, 11.436], [3.102, 7.544, 6.135], [9.596, 10.441, 16.053], [6.89, 2.658, 13.885], [2.655, 10.374, 12.102], [6.242, 9.366, 9.576], [8.464, 3.655, 16.795], [1.533, 10.226, 9.782], [10.316, 1.667, 9.142], [6.658, 5.424, 9.131], [5.313, 2.236, 13.792], [1.259, 4.335, 5.725], [4.125, 8.691, 8.269], [1.512, 5.748, 9.62], [7.865, 5.227, 6.941], [2.407, 1.551, 6.001], [8.332, 9.867, 12.899], [0.467, 3.973, 12.596], [0.943, 5.465, 8.148], [9.067, 4.085, 7.02], [7.723, 9.169, 8.972], [7.488, 10.33, 17.81], [0.387, 9.993, 7.551], [9.224, 10.042, 11.577], [7.414, 2.897, 17.737], [1.448, 0.438, 5.306], [9.232, 1.208, 11.477], [4.542, 3.65, 13.261], [7.754, 7.709, 8.24], [0.192, 3.37, 11.09], [8.077, 10.421, 8.006], [7.01, 4.456, 10.405], [4.138, 3.849, 11.642], [0.643, 8.482, 5.368], [5.111, 9.277, 5.929], [0.287, 9.986, 5.928], [4.492, 8.036, 6.813], [2.027, 2.975, 5.268], [0.948, 0.635, 8.552], [1.867, 4.512, 7.228], [1.786, 3.502, 13.341], [8.403, 9.712, 22.45], [5.984, 1.769, 19.585], [4.523, 9.705, 23.936], [0.65, 3.158, 19.622], [7.89, 1.007, 19.385], [9.138, 6.696, 14.069], [3.711, 6.19, 15.109], [0.628, 2.653, 17.439], [4.392, 4.686, 19.132], [7.689, 7.856, 19.417], [0.569, 0.951, 23.547], [3.994, 8.342, 18.837], [7.288, 0.963, 22.167], [0.583, 5.74, 19.795], [1.713, 0.912, 18.183], [5.82, 0.958, 23.56], [2.427, 4.526, 19.535], [3.16, 6.196, 22.456], [2.485, 9.575, 16.02], [1.714, 9.698, 23.974], [4.254, 10.194, 18.049], [4.523, 6.2, 23.938], [0.965, 5.276, 15.124], [1.715, 6.196, 23.974], [7.82, 8.452, 15.963], [6.968, 6.212, 23.988], [1.718, 2.697, 23.974], [9.48, 7.974, 18.335], [4.573, 4.456, 21.972], [0.571, 7.949, 23.551], [4.569, 0.953, 21.975], [0.57, 4.448, 23.55], [0.836, 1.032, 20.089], [8.136, 9.734, 20.322], [4.526, 2.708, 23.929], [2.936, 2.465, 20.328], [5.678, 6.166, 16.246], [1.094, 7.644, 20.139], [7.851, 4.826, 15.886], [4.191, 0.96, 19.704], [0.818, 5.681, 12.243], [9.5, 4.477, 19.876], [9.816, 0.963, 21.963], [3.274, 9.739, 20.35], [9.82, 7.957, 21.967], [4.573, 7.948, 21.978], [9.773, 9.712, 23.921], [5.82, 4.458, 23.562], [8.406, 6.212, 22.456], [1.938, 8.052, 18.411], [7.291, 7.96, 22.17], [6.969, 2.709, 23.982], [6.966, 9.709, 23.979], [6.454, 6.563, 14.485], [5.45, 3.417, 18.167], [7.071, 6.583, 17.752], [2.042, 0.948, 22.159], [9.774, 6.206, 23.929], [9.815, 1.218, 18.691], [8.404, 2.712, 22.451], [3.159, 9.699, 22.457], [0.536, 9.624, 20.002], [3.305, 0.869, 16.522], [1.959, 4.179, 17.624], [9.818, 4.46, 21.966], [2.046, 7.947, 22.166], [7.29, 4.465, 22.172], [2.042, 4.448, 22.161], [9.454, 2.622, 16.031], [9.776, 2.708, 23.923], [5.822, 7.956, 23.565], [3.158, 2.7, 22.452], [4.463, 7.705, 16.922], [8.465, 2.796, 20.36], [4.814, 8.865, 14.246], [2.894, 6.519, 20.285], [7.794, 4.962, 13.642], [0.285, 7.758, 15.941], [1.872, 2.178, 15.933], [6.954, 8.659, 14.05], [0.496, 9.411, 17.454], [5.016, 1.096, 12.633], [9.547, 4.428, 17.786], [8.689, 1.476, 14.179], [2.026, 7.879, 13.813], [4.471, 1.789, 15.109], [0.504, 6.821, 14.342], [4.026, 2.146, 17.927], [2.84, 4.083, 15.128], [7.194, 0.222, 15.126], [8.363, 6.154, 20.307], [8.931, 6.73, 16.63], [3.433, 8.094, 15.11], [5.779, 8.171, 19.53]]}, "structure_after_r2SCAN": {"cell_angstrom": [10.5, 10.5, 29.0], "elements": "Si O O O O Si O Si O O O O O O O O Si O O O O Si Si O Si Si Si Si O O O O O O O O O Si O O O Si Si O O O Si O Si Si Si Si O O Si O O O O O O O Si Si O O Si Si O Si O O Hf O O O Hf O O Hf O Hf Hf Hf O O O Hf Hf Hf O O O O O O O O O O O Hf O Hf Hf O O O Hf Hf O Hf O Hf O O O O O Hf Hf O O O O O Hf O O O O Hf Hf O Hf O O O O O O O Hf Hf O O O O Lu O O Lu Lu O O Lu O O Nb O Lu O O Lu Nb O", "tags": "1111100110011010000000000111011101111111110010011001101101101011000000012121111111212112121212121221222211211111112122222122211122122111222212221111111111111111111111", "positions_angstrom": [[1.66, 9.457, 11.21], [5.5, 3.821, 10.765], [0.188, 9.5, 11.895], [2.12, 7.872, 11.04], [4.184, 0.218, 10.179], [8.188, 0.898, 6.661], [1.486, 5.811, 5.012], [3.758, 0.989, 11.521], [9.483, 3.76, 13.239], [5.612, 6.841, 7.008], [10.018, 4.666, 8.271], [8.101, 3.224, 9.99], [4.882, 4.422, 16.219], [2.063, 1.444, 7.632], [8.773, 9.283, 10.191], [3.98, 1.221, 5.683], [5.26, 0.381, 6.254], [0.76, 6.857, 7.327], [5.217, 0.581, 7.854], [10.128, 4.132, 5.765], [8.543, 2.496, 6.987], [6.962, 6.324, 7.807], [1.515, 7.2, 5.921], [6.756, 0.891, 5.849], [4.861, 9.972, 8.962], [1.953, 6.228, 11.072], [9.537, 2.468, 10.319], [7.852, 10.205, 16.104], [9.312, 0.175, 5.686], [3.298, 2.513, 11.145], [7.524, 5.353, 11.495], [3.293, 5.317, 11.386], [3.102, 7.544, 6.135], [9.404, 10.615, 15.813], [6.826, 2.801, 13.778], [2.631, 10.443, 12.095], [6.248, 9.373, 9.579], [8.271, 3.789, 16.624], [1.53, 10.258, 9.785], [10.299, 1.674, 9.09], [6.583, 5.4, 9.07], [5.265, 2.322, 13.726], [1.259, 4.335, 5.725], [4.125, 8.691, 8.269], [1.523, 5.779, 9.593], [7.865, 5.227, 6.941], [2.407, 1.551, 6.001], [8.264, 9.914, 12.789], [0.398, 4.053, 12.483], [0.943, 5.465, 8.148], [9.067, 4.085, 7.02], [7.726, 9.168, 8.962], [7.29, 10.51, 17.567], [0.387, 9.993, 7.551], [9.217, 10.078, 11.522], [7.212, 3.022, 17.546], [1.448, 0.438, 5.306], [9.234, 1.245, 11.422], [4.471, 3.718, 13.191], [7.754, 7.709, 8.24], [0.147, 3.441, 10.976], [8.077, 10.421, 8.006], [6.967, 4.443, 10.332], [4.087, 3.892, 11.577], [0.643, 8.482, 5.368], [5.111, 9.277, 5.929], [0.287, 9.986, 5.928], [4.492, 8.036, 6.813], [2.027, 2.975, 5.268], [0.948, 0.635, 8.552], [1.867, 4.512, 7.228], [1.721, 3.57, 13.207], [8.141, 9.859, 22.236], [5.771, 1.902, 19.385], [4.26, 9.852, 23.722], [0.432, 3.299, 19.418], [7.688, 1.161, 19.162], [9.018, 6.752, 13.92], [3.566, 6.333, 14.922], [0.445, 2.787, 17.252], [4.185, 4.836, 18.936], [7.459, 7.998, 19.229], [0.306, 1.098, 23.333], [3.759, 8.476, 18.677], [7.026, 1.11, 21.953], [0.362, 5.884, 19.599], [1.508, 1.047, 17.992], [5.558, 1.105, 23.346], [2.215, 4.68, 19.339], [2.898, 6.343, 22.242], [2.272, 9.712, 15.861], [1.451, 9.845, 23.76], [4.045, 10.326, 17.874], [4.26, 6.347, 23.724], [0.852, 5.368, 14.975], [1.453, 6.343, 23.761], [7.659, 8.62, 15.735], [6.706, 6.359, 23.774], [1.455, 2.844, 23.76], [9.248, 8.134, 18.147], [4.31, 4.603, 21.758], [0.308, 8.096, 23.337], [4.306, 1.1, 21.761], [0.307, 4.596, 23.336], [0.638, 1.168, 19.892], [7.888, 9.889, 20.107], [4.263, 2.855, 23.715], [2.71, 2.613, 20.124], [5.474, 6.302, 16.037], [0.842, 7.796, 19.931], [7.637, 4.96, 15.735], [3.976, 1.108, 19.51], [0.759, 5.756, 12.153], [9.286, 4.621, 19.676], [9.553, 1.11, 21.749], [2.997, 9.905, 20.145], [9.558, 8.104, 21.753], [4.31, 8.095, 21.764], [9.51, 9.859, 23.707], [5.557, 4.605, 23.348], [8.143, 6.359, 22.242], [1.707, 8.208, 18.219], [7.028, 8.107, 21.956], [6.706, 2.857, 23.768], [6.703, 9.857, 23.766], [6.314, 6.707, 14.293], [5.242, 3.555, 17.991], [6.84, 6.781, 17.541], [1.78, 1.096, 21.945], [9.512, 6.354, 23.715], [9.61, 1.368, 18.478], [8.142, 2.86, 22.238], [2.896, 9.846, 22.243], [0.283, 9.773, 19.785], [3.134, 0.996, 16.356], [1.774, 4.328, 17.438], [9.555, 4.607, 21.752], [1.784, 8.094, 21.952], [7.028, 4.612, 21.958], [1.78, 4.595, 21.947], [9.277, 2.776, 15.858], [9.514, 2.855, 23.709], [5.559, 8.103, 23.351], [2.896, 2.847, 22.238], [4.228, 7.806, 16.779], [8.228, 2.951, 20.147], [4.614, 9.047, 14.139], [2.67, 6.683, 20.076], [7.679, 5.053, 13.514], [0.113, 7.87, 15.794], [1.713, 2.312, 15.76], [6.735, 8.808, 13.847], [0.287, 9.565, 17.276], [5.004, 1.174, 12.564], [9.339, 4.589, 17.597], [8.633, 1.581, 14.022], [1.862, 7.998, 13.673], [4.399, 1.875, 15.02], [0.364, 6.911, 14.211], [3.81, 2.298, 17.745], [2.723, 4.208, 15.017], [7.011, 0.383, 14.886], [8.109, 6.277, 20.095], [8.718, 6.884, 16.443], [3.243, 8.247, 14.984], [5.559, 8.363, 19.335]]}, "run_times": ["melt and quench of 2 cells with the learned potential PET-MAD, 64 runs (166 atoms): 3,004 to 6,030 s each on 4 vCPUs (AMD EPYC).", "r²SCAN relaxation, 127 runs (166 atoms): 113 to 1,209 s each on 16 vCPUs (AMD EPYC, Intel Xeon).", "HSE06 single point, 4 runs (166 atoms): 428 to 587 s each on 16 vCPUs (AMD EPYC)."]}